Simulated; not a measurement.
{"material": "HfO2 with Ba on 3.12% of the cation sites and compensating vacancies on 1.56% of the O sites, as a (111) film at -2% biaxial strain", "series": ["Fluorite oxides with 1 Ba on cation sites and 1 anion vacancy, in a cell of 32 formula units, as a (111) film at -2% strain: the host changes", "HfO2 with 1 X on cation sites and 1 anion vacancy, in a cell of 32 formula units, as a (111) film at -2% strain: the element X changes", "HfO2 with 1 Ba on cation sites and 1 anion vacancy, in a cell of 32 formula units, as a (111) film: the strain changes", "HfO2 with n Ba on cation sites and n anion vacancies, in a cell of 32 formula units, as a (111) film at -2% strain: the number n changes"], "method": "Plane-wave PAW DFT in our DFT code, with static nuclei, in a neutral periodic cell of 32 formula units, Hf31BaO63. Structures were searched with the learned potential PET-MAD, which also proposed the steps, and relaxed on r²SCAN+rVV10's forces at the k-point (¼, ¼, ¼). Values in r²SCAN, PBEsol and LDA are each relaxed again in that functional, on its own lattice, and HSE06's are single points on the r²SCAN+rVV10 structures. Energies, gaps and charges are taken on four k-points that include Γ, after a search for lower electronic states, which also tries spin in the main method, and in the others if the gap is narrow. A gap is between the last filled and the first empty level there, a defect's included. The smooth cutoff is centred at 570 eV, or 510 eV in HSE06. The film is a bulk cell with no surfaces, whose plane is held at this strain from the same composition's stress-free polar phase (positive is tensile). It can stretch and shear out of that plane. The polar phase's long axis is a, its polar and spacer layers alternate along b, and its polar axis is c. Space groups are those of the pure oxides. Each phase was tested for a plateau by relaxing its atoms further, towards 0.001 eV/Å, and then its cell if they moved, and any fall of over 0.5 meV per formula unit was kept. The cations are in one fixed quasi-random arrangement. Coordinations are Hoppe's effective ones, with their weighted bond lengths. PET-MAD tried each compensating vacancy or guest anion on each site in turn, separately in each stress-free phase. The search for the tetragonal phase leans against forms in which Hf and Zr lose their eighth bond, and of two searches for a sevenfold phase, one that keeps it whole is preferred to one that half collapses. Each rival phase is clamped to the same plane, in the lowest of the orientations that fit it best. The polar phase has the film's named orientation, and is listed again in its own lowest one, which is the fair match for its rivals. Lattices are in the first one's axes. The orientations that are tried follow the pure phase's shape and symmetry, so with dopants or vacancies an untried one can lie lower. The other methods keep the main one's orientations, which needn't be their lowest, as the functionals differ in how far they favour a denser one. A phase that wasn't found may last in an orientation that fits less well. Two cells' levels are lined up by the mean electrostatic potential at their O atoms. There is no vibrational, surface or interface energy.", "known_errors": ["The checks against measurements give mean differences, for r²SCAN+rVV10 unless another method is named. Our marks were set beforehand. A value's is in brackets, and changes between compositions or stresses have to be within 50% of their size, with 80% going the right way.", "The polar phase's lattice constants, against measured ones of HfO2 with Ce, Y or Zr and of ZrO2: 0.6% off on 16 values (mark 1%). This met our marks.", "The HSE06 gap, against a film of Hf0.5Zr0.5O2: 6% too high on 1 value (mark 10%). This met our marks.", "The tetragonal phase's energy over the monoclinic's at 0 K, against the heats of that change in hot HfO2 and ZrO2: 28% too high on 2 values (mark 30%); the change is 98% off. This missed our marks.", "Whether the dopants with which one lab found a high remanent polarisation (Y, La, Sr, Ba, Nd, Sm and Er) favour polar over monoclinic HfO2, at 6.25%, more than those with a low one (Al, Ga, In, Mg, Co and Ni): 42 of 42 pairs go the right way. This met our marks. The order within either group wasn't tested.", "Which way HfO2's phases move with more Y, Sr, Ba, Mg or Ce, against experiment: 5 of 6 go the right way. This met our marks. The wrong one is Mg's.", "Other dopants weren't checked, nor the effects of vacancies or strain.", "VASP's r²SCAN+rVV10 differs by 6% on 23 energies (of 36 meV per formula unit on average).", "In undoped crystals, on 33 energies (of 47 meV per formula unit on average), the differences from the RPA are 6% for r²SCAN+rVV10, 33% for r²SCAN, 13% for PBEsol, 35% for LDA and 50% for HSE06.", "A doped cell's stress-free phases are searched twice, the second time harder. So a lower form may remain.", "Another quasi-random arrangement of the dopants changed 84 energies between phases by 24% on average, and 28 meV per formula unit at most."], "doubts": ["Some of these results are doubtful; see the notes after them."], "phases": {"polar orthorhombic (Pca2₁)": {"search": "PET-MAD relaxed 17 starts, of which 17 kept this phase, and r²SCAN+rVV10 refined 1.", "lowest_sites_found": [{"what": "anion vacancy", "bonded_sites": ["Ba", "Hf", "Hf"], "nearest_dopant_A": 2.0}]}, "monoclinic (P2₁/c)": {"search": "PET-MAD relaxed 18 starts, of which 18 kept this phase, and r²SCAN+rVV10 refined 2.", "lowest_sites_found": [{"what": "anion vacancy", "bonded_sites": ["Ba", "Hf", "Hf"], "nearest_dopant_A": 2.1}]}, "antipolar orthorhombic (Pbca)": {"search": "PET-MAD relaxed 19 starts, of which 19 kept this phase, and r²SCAN+rVV10 refined 2.", "lowest_sites_found": [{"what": "anion vacancy", "bonded_sites": ["Ba", "Hf", "Hf"], "nearest_dopant_A": 2.0}]}, "tetragonal (P4₂/nmc)": {"search": "PET-MAD relaxed 19 starts, of which 18 kept this phase, and r²SCAN+rVV10 refined 3.", "lowest_sites_found": [{"what": "anion vacancy", "bonded_sites": ["Ba", "Hf", "Hf", "Hf"], "nearest_dopant_A": 2.0}]}, "non-polar orthorhombic (Pbcn)": {"search": "PET-MAD relaxed 2 starts, of which 0 kept this phase, and r²SCAN+rVV10 refined 1.", "not_found": "In r²SCAN+rVV10 it relaxed to a structure nearer to the monoclinic phase. It ended 0.23 Å rms from the pure monoclinic phase, with 1 atom over 0.7 Å from its sites, and 36% of the way to the tetragonal phase. That end lies at +14.4 meV per formula unit from the polar phase."}, "best-oriented polar": {"search": "PET-MAD relaxed 20 starts, of which 20 kept this phase, and r²SCAN+rVV10 refined 2."}}, "notes_on_the_results": {"doubts": ["The cell that is listed as the monoclinic phase is strongly distorted, and lies 41% of the way to the tetragonal phase.", "The cell that is listed as tetragonal is so only on average. It has distorted with the cell's own period, and only 41% of the Hf and Zr that could have eight bonds keep them. An undistorted tetragonal phase would lie higher."]}, "run_times": ["one phase's search with PET-MAD, and its r²SCAN+rVV10 relaxations in our DFT code, 5 runs (95 atoms): 402 to 1,576 s each on 4 vCPUs (AMD EPYC).", "one phase's search with PET-MAD, and its r²SCAN+rVV10 relaxations in our DFT code, 5 runs (95 atoms): 531 to 2,092 s each on 8 vCPUs (AMD EPYC).", "tighter r²SCAN+rVV10 relaxations of the phases in our DFT code, 6 runs (95 atoms): 55 to 114 s each on 8 vCPUs (AMD EPYC, Intel Xeon).", "one phase's r²SCAN+rVV10 relaxations in our DFT code as a clamped film, with starts and steps from PET-MAD, 6 runs (95 atoms): 106 to 779 s each on 8 vCPUs (AMD EPYC, Intel Xeon).", "r²SCAN+rVV10 single points in our DFT code, with a search for lower electronic states and Bader charges (95 atoms): 5,076 s on 8 vCPUs (Intel Xeon).", "the phases, bands and saddle relaxed again in r²SCAN, in our DFT code, with steps from PET-MAD (95 atoms): 4,438 s on 8 vCPUs (Intel Xeon).", "tighter r²SCAN relaxations of the phases in our DFT code (95 atoms): 370 s on 8 vCPUs (Intel Xeon).", "r²SCAN single points in our DFT code, with a search for lower electronic states (95 atoms): 854 s on 8 vCPUs (AMD EPYC).", "the phases, bands and saddle relaxed again in PBEsol, in our DFT code, with steps from PET-MAD (95 atoms): 4,114 s on 8 vCPUs (Intel Xeon).", "tighter PBEsol relaxations of the phases in our DFT code (95 atoms): 348 s on 8 vCPUs (Intel Xeon).", "PBEsol single points in our DFT code, with a search for lower electronic states (95 atoms): 199 s on 8 vCPUs (AMD EPYC).", "the phases, bands and saddle relaxed again in LDA, in our DFT code, with steps from PET-MAD (95 atoms): 1,779 s on 8 vCPUs (AMD EPYC).", "tighter LDA relaxations of the phases in our DFT code (95 atoms): 283 s on 8 vCPUs (AMD EPYC).", "LDA single points in our DFT code, with a search for lower electronic states (95 atoms): 138 s on 8 vCPUs (AMD EPYC).", "HSE06 single points in our DFT code, with a search for lower electronic states (95 atoms): 2,654 s on 16 vCPUs (AMD EPYC).", "HSE06 single points in our DFT code, with a search for lower electronic states, 3 runs (95 atoms): 13 to 124 s each on one H100."]}